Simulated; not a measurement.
{"material": "amorphous Zr₈₀Te₂₀ oxide", "family": "optical oxide films and glasses", "design": {"base": "Zr", "second": "Te", "second_percent": 20, "third": null, "third_percent": 0, "fourth": null, "fourth_percent": 0}, "nominal_atomic_percent": {"O": 66.67, "Te": 6.67, "Zr": 26.67}, "method": "One cell of this glass, which learned potentials quenched from the melt and DFT then relaxed. One cell's values scatter about the glass's. Springs kept the hot anions from pairing. So fast a quench leaves more disorder than a real glass has, and the composition may really crystallise or unmix. VASP then calculated the cells in r²SCAN+rVV10 at one k-point, without spin. A cell counts as relaxed if no force is over 0.15 eV/Å. A learned potential proposes how the ions follow a strain or a field, and directions in which it slides are pinned. That can leave one cell's modulus a fifth too high. The moduli are Voigt's averages, an upper bound. Neighbours are counted within 1.32 times the cation's usual distance to its three nearest anions, and their means are over the cations. The mean bond length averages each kind of bond's median. The formation energy is from the elements' crystals and molecules, whose runs had their own cutoff and k-meshes, with no correction. The electrons' responses are plain r²SCAN's. The spectrum is of independent electrons on a finer mesh, with the empty bands raised by HSE06's shift. Tauc's line is fitted where α is 30,000 to 200,000 per cm, and no gap is given where it ends well below the cells' lowest transitions. The index is at 633 nm, from ε∞ in a finite field, with that spectrum's dispersion.", "check_against_measurements": {"summary": "Against measurements on dense films and bulk glasses of oxides and oxynitrides, this method's mean error, and its root-mean-square error in a change, were: density 1% low and 5% (45 cases); Young's modulus 18% low and 21% (29 cases); index 1% high and 3% (34 cases); dielectric constant κ 3% low and 37% (76 cases); Tauc gap 13% low and 23% (31 cases, and 1 with no value). Over amorphous materials of all sorts, they were 1% high and 2% for 50 bond lengths, and 1% high and 13% for 53 coordination numbers. No formation energy or thermal conductivity was compared.", "properties": {"density": {"bar": "met", "least_change_taken_as_resolved": "12%"}, "Young's modulus": {"bar": "missed, with an error in a change of 21% (23% among films), against a bar of 11% and 64% for predicting no change", "least_change_taken_as_resolved": "26%"}, "refractive index": {"bar": "missed, with an error in a change of 4.1% among films, against a bar of 3.5% and 19% for predicting no change", "least_change_taken_as_resolved": "7%"}, "dielectric constant κ": {"bar": "missed, with an error in a change of 37% (45% among films), against a bar of 15% and 90% for predicting no change", "least_change_taken_as_resolved": "57%"}, "Tauc gap": {"bar": "missed, with an error in a change of 23%, against a bar of 9% and 39% for predicting no change", "least_change_taken_as_resolved": "26%"}, "mean bond length": {"bar": "missed, with an error in a change of 2.7% among films, against a bar of 2% and 22% for predicting no change", "least_change_taken_as_resolved": "4%"}, "mean coordination number": {"bar": "missed, with an error in a change of 13% (15% among films), against a bar of 10% and 69% for predicting no change", "least_change_taken_as_resolved": "17%"}}}, "caution": "Some of these results are doubtful; see the notes after them.", "atoms_in_the_cell": {"O": 68, "Te": 7, "Zr": 27}, "density_g_per_cm3": 5.462, "mean_coordination": 6.176, "mean_bond_length_angstrom": 2.123, "formation_energy_ev_per_atom": -3.124, "static_dielectric_constant": 24.087, "refractive_index": 2.178, "electronic_dielectric_constant": 4.552, "hse06_gap_between_levels_at_gamma_ev": 4.523, "failures": ["It gave no elastic constants. They came out unstable, which this method's noise can cause."], "structure_from_the_learned_potential": {"cubic_cell_side_angstrom": 11.06, "positions_angstrom": {"O": [[0.791, 1.003, 3.524], [7.519, 10.301, 4.696], [2.987, 7.045, 2.636], [3.106, 5.461, 5.634], [0.453, 8.359, 1.922], [6.141, 8.817, 6.778], [2.309, 2.655, 0.688], [0.604, 6.13, 4.332], [5.375, 9.707, 2.825], [5.085, 10.741, 5.382], [8.55, 6.703, 8.732], [5.484, 4.412, 2.278], [4.299, 7.508, 8.581], [2.207, 8.789, 10.171], [8.236, 2.988, 9.899], [7.338, 0.321, 10.579], [10.825, 3.391, 0.263], [2.959, 5.323, 8.721], [8.845, 9.458, 7.255], [6.66, 5.598, 10.353], [6.538, 8.298, 0.877], [7.903, 5.995, 1.808], [6.131, 2.06, 4.973], [7.41, 7.31, 5.038], [3.734, 2.405, 3.404], [5.756, 3.8, 8.684], [9.802, 7.167, 6.481], [8.211, 1.224, 7.861], [2.9, 9.297, 1.522], [4.099, 8.247, 5.028], [10.201, 10.861, 9.653], [3.917, 6.912, 0.102], [1.995, 8.353, 6.793], [10.818, 1.397, 7.454], [11.055, 8.262, 8.515], [9.456, 8.159, 0.413], [6.4, 6.006, 7.668], [2.139, 0.636, 6.256], [5.656, 7.057, 3.172], [4.248, 1.124, 9.701], [1.935, 2.948, 8.665], [3.021, 11.008, 3.934], [5.97, 2.539, 0.213], [3.746, 10.305, 7.767], [7.58, 3.581, 6.75], [3.422, 2.838, 6.335], [4.416, 0.696, 1.404], [0.988, 6.347, 9.998], [3.978, 4.313, 10.833], [1.789, 0.348, 9.225], [1.043, 3.486, 3.206], [9.279, 5.352, 10.506], [6.385, 10.896, 8.236], [8.814, 1.38, 5.219], [7.218, 8.697, 9.373], [0.775, 3.213, 5.88], [9.625, 1.813, 2.032], [6.803, 0.94, 2.556], [4.839, 9.738, 10.761], [0.941, 5.997, 7.389], [10.293, 10.135, 3.202], [9.628, 4.086, 4.701], [1.59, 5.395, 1.115], [1.571, 8.94, 4.479], [8.238, 10.001, 1.932], [1.274, 0.203, 1.017], [9.738, 4.347, 7.903], [5.434, 1.784, 7.346]], "Te": [[8.942, 3.75, 0.448], [10.749, 4.828, 3.396], [10.676, 8.819, 6.741], [0.165, 1.359, 9.269], [9.553, 8.542, 2.293], [6.73, 5.488, 3.188], [5.648, 3.422, 6.318]], "Zr": [[7.799, 7.21, 10.815], [4.608, 8.015, 1.624], [1.827, 7.34, 0.76], [3.224, 1.362, 7.913], [7.723, 4.701, 8.625], [4.94, 0.727, 3.571], [2.985, 10.711, 10.943], [0.59, 1.993, 1.715], [7.017, 0.497, 6.255], [6.377, 10.539, 1.077], [9.692, 2.814, 6.4], [8.353, 10.507, 9.008], [4.849, 5.679, 9.462], [8.683, 0.537, 3.317], [3.092, 9.896, 5.791], [7.63, 7.53, 7.007], [6.043, 8.759, 4.643], [2.221, 7.485, 8.579], [1.408, 10.125, 2.877], [2.076, 4.401, 6.959], [2.104, 2.039, 4.703], [5.244, 9.302, 8.721], [2.492, 7.024, 4.553], [2.004, 4.326, 10.547], [4.392, 2.93, 1.263], [6.231, 1.797, 9.455], [10.488, 6.147, 8.651]]}}, "structure_relaxed_by_dft": {"cubic_cell_side_angstrom": 11.055, "positions_angstrom": {"O": [[0.789, 1.002, 3.533], [7.525, 10.289, 4.688], [2.979, 7.036, 2.628], [3.125, 5.467, 5.654], [0.432, 8.359, 1.924], [6.145, 8.823, 6.774], [2.307, 2.653, 0.685], [0.623, 6.102, 4.355], [5.378, 9.701, 2.812], [5.094, 10.715, 5.369], [8.536, 6.696, 8.732], [5.47, 4.432, 2.264], [4.299, 7.512, 8.567], [2.209, 8.814, 10.161], [8.214, 3.001, 9.891], [7.342, 0.317, 10.572], [10.808, 3.382, 0.248], [2.938, 5.34, 8.73], [8.842, 9.462, 7.234], [6.652, 5.581, 10.329], [6.538, 8.291, 0.871], [7.879, 5.986, 1.78], [6.12, 2.041, 4.99], [7.414, 7.309, 5.028], [3.729, 2.413, 3.415], [5.716, 3.791, 8.638], [9.788, 7.172, 6.486], [8.241, 1.201, 7.882], [2.889, 9.286, 1.525], [4.105, 8.239, 5.014], [10.223, 10.84, 9.627], [3.891, 6.906, 0.091], [2.012, 8.343, 6.774], [10.837, 1.383, 7.434], [0.001, 8.278, 8.489], [9.437, 8.199, 0.402], [6.392, 6.001, 7.649], [2.166, 0.649, 6.252], [5.654, 7.039, 3.16], [4.268, 1.093, 9.701], [1.932, 2.957, 8.67], [3.023, 11.002, 3.925], [5.966, 2.527, 0.206], [3.749, 10.296, 7.765], [7.576, 3.545, 6.781], [3.45, 2.858, 6.365], [4.406, 0.703, 1.413], [0.978, 6.375, 10.0], [3.971, 4.311, 10.823], [1.787, 0.363, 9.22], [1.031, 3.488, 3.211], [9.278, 5.35, 10.508], [6.405, 10.879, 8.235], [8.799, 1.389, 5.225], [7.211, 8.678, 9.367], [0.792, 3.216, 5.885], [9.621, 1.826, 2.034], [6.8, 0.943, 2.563], [4.834, 9.716, 10.778], [0.934, 6.005, 7.384], [10.281, 10.13, 3.186], [9.633, 4.09, 4.714], [1.546, 5.391, 1.117], [1.58, 8.932, 4.478], [8.237, 10.009, 1.923], [1.271, 0.211, 1.025], [9.744, 4.347, 7.91], [5.437, 1.761, 7.346]], "Te": [[8.936, 3.75, 0.443], [10.746, 4.835, 3.405], [10.657, 8.821, 6.721], [0.159, 1.354, 9.248], [9.534, 8.547, 2.283], [6.726, 5.477, 3.174], [5.627, 3.403, 6.323]], "Zr": [[7.797, 7.187, 10.824], [4.598, 8.016, 1.613], [1.816, 7.34, 0.764], [3.233, 1.355, 7.925], [7.72, 4.697, 8.603], [4.94, 0.727, 3.572], [2.979, 10.71, 10.948], [0.587, 1.999, 1.722], [7.023, 0.473, 6.264], [6.372, 10.537, 1.075], [9.683, 2.812, 6.41], [8.365, 10.475, 9.022], [4.838, 5.676, 9.445], [8.681, 0.546, 3.326], [3.108, 9.896, 5.786], [7.621, 7.522, 6.998], [6.046, 8.751, 4.626], [2.214, 7.503, 8.578], [1.397, 10.118, 2.879], [2.07, 4.412, 6.968], [2.106, 2.044, 4.699], [5.248, 9.297, 8.734], [2.5, 7.018, 4.56], [1.992, 4.323, 10.544], [4.391, 2.938, 1.263], [6.253, 1.791, 9.443], [10.481, 6.153, 8.657]]}}, "notes_on_the_results": {"known_limit": "In the comparison with measurements, five of nine films with much La or Zr had a calculated κ of 1.6 to 1.8 times the measured one, though two of LaLuO₃ had a third too little. So a rise in κ that comes from adding either may not be real. "}, "run_times": ["melt and quench on the learned potential PET-MAD-S 1.6 (with VASP's single points, to correct its pressure), 6 runs (99 to 102 atoms): 7,206 to 8,505 s each on 4 vCPUs (AMD EPYC).", "r²SCAN+rVV10 relaxation in VASP, 6 runs (99 to 102 atoms): 477 to 979 s each on 16 vCPUs (AMD EPYC, Intel Xeon).", "r²SCAN response to a field in VASP, 4 runs (99 to 102 atoms): 1,332 to 3,825 s each on 16 vCPUs (AMD EPYC, Intel Xeon).", "r²SCAN+rVV10 force constants in VASP, 4 runs (99 to 102 atoms): 451 to 708 s each on 16 vCPUs (AMD EPYC, Intel Xeon).", "r²SCAN+rVV10 elastic constants in VASP, 5 runs (99 to 102 atoms): 743 to 1,941 s each on 16 vCPUs (AMD EPYC, Intel Xeon).", "HSE06 levels in VASP, 4 runs (99 to 102 atoms): 204 to 379 s each on 16 vCPUs (AMD EPYC, Intel Xeon).", "r²SCAN optical spectrum in VASP, 4 runs (99 to 102 atoms): 691 to 1,990 s each on 16 vCPUs (AMD EPYC, Intel Xeon).", "r²SCAN+rVV10 elastic constants in VASP, with no result: 1,128 s on 16 vCPUs (AMD EPYC)."]}